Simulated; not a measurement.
{"material": "amorphous SiO₂/largely crystalline HfO₂ with an oxide layer of 75% B and 25% Ga", "family": "dipole layers between amorphous silica and largely crystalline hafnia", "design": {"dopant": "B", "codopant": "Ga", "share": 25}, "added_cations_1e14_per_cm2": {"B": 5.44, "Ga": 1.81}, "method": "Learned potentials made this structure. NEP89 quenched the two films, and PET-MAD relaxed them, and then, with every mass set to 25 u, melted the middle of the stack at 5000 K, held it at 3200 K for 4.5 ps, cooled it to 1400 K in 9 ps and then to 100 K, and relaxed it. r²SCAN at 500 eV (PAW, Γ point, dipole correction) then relaxed it for up to 12 steps, towards 0.12 eV/Å. Atoms tagged 0 stayed where the potentials put them, and those tagged 2 moved as one body. The undoped stacks' and crystalline oxides' values were calculated beforehand in the DFT code, with the same PAW files. A threshold shift is the vacuum step of a blank, which is the same stack with a layer of HfO₂, less this stack's.", "check_against_measurements": "This method missed its check: for six elements, differences between mean shifts were 0.32 V off, where 0.25 was allowed and predicting no change gives 0.44. That supports a large change's direction, and not its size. The other quantities are unchecked. No measured shift was compared for B. No measured shift was compared for Ga.", "limits": "There is no silicon channel, gate metal or fixed charge, and the layer was put at the interface by hand. The potentials have no explicit long-range electrostatics. PET-MAD's energies favour large dipoles more than r²SCAN's do, so it probably exaggerates differences between layers. The slab's free faces can set its gap. The melt's height is fixed by an assumed volume for each oxide, which the added thickness mostly repeats.", "note": "This is one small glass. Its step scatters from glass to glass by 0.6 to 1.2 V, depending on the layer, so only the mean of many is a prediction. A state's shares are as the DFT code divides it among the atoms, and another division would give other shares.", "zero_of_the_shifts": "The blank only adds HfO₂ to HfO₂, which should shift nothing, yet its vacuum step lies 0.26 ± 0.05 V from that of the stack with no layer, for an unknown cause. So the zero of these shifts is unsure by about that much, and those from the blank were mostly more negative than the measured ones.", "threshold_shift_of_all_cells_V": {"mean": 0.026, "standard_error": 0.08, "cells": 128, "mean_from_the_stack_with_no_layer": 0.29}, "r2SCAN": {"vacuum_step_hafnia_less_silica_eV": -0.29, "slab_gap_eV": 3.184, "highest_filled_state_shares": {"O": 0.96, "Si": 0.0, "Hf": 0.04, "B": 0.0, "Ga": 0.0}, "lowest_empty_state_shares": {"O": 0.49, "Si": 0.07, "Hf": 0.07, "B": 0.02, "Ga": 0.35}, "threshold_shift_V": -1.539, "largest_force_left_eV_per_angstrom": 0.103, "dopants": {"B": {"effective_coordination_number": 2.96, "oxygen_bond_angstrom": 1.375, "share_of_its_oxygens_on_Si": 0.41, "share_of_its_oxygens_on_Hf": 0.47}, "Ga": {"effective_coordination_number": 4.26, "oxygen_bond_angstrom": 1.913, "share_of_its_oxygens_on_Si": 0.44, "share_of_its_oxygens_on_Hf": 0.56}}, "Si_O_Si_bridges": 39, "oxygens_on_one_Si": 18, "O_O_bonds": 0}, "structure_from_the_learned_potentials": {"cell_angstrom": [10.5, 10.5, 29.0], "elements": "O O Si O O Si O O O O Si Si O Si O O Si Si Si O Si O O O Si Si O O O O Si Si O O O O Si O O O O O Si O Si Si O Si O O O O Si O O O O O O O O Si O Si Si Si O O Si O O O O O Hf O O O O O O Hf Hf Hf Hf O Hf Hf O O O O O O O Hf O Hf O O O O O O Hf O Hf Hf O O Hf O Hf O O O O O Hf Hf Hf O O Hf O O O Hf O O O Hf Hf O O Hf O O O O Hf Hf O O B O B O B O O O O O B O O O O B Ga Ga O B", "tags": "10011100110111100111001010010100011010000001010000110001011001111111010121122121211112211111222221211221122211222122111111112222111221221211222211111111111111111111", "positions_angstrom": [[0.396, 5.902, 11.932], [4.109, 6.675, 7.607], [1.584, 4.051, 8.13], [9.985, 8.845, 12.911], [4.361, 6.617, 10.652], [1.175, 4.498, 11.383], [2.352, 7.379, 5.853], [8.678, 5.124, 7.747], [4.078, 1.508, 10.431], [8.65, 3.116, 9.775], [1.629, 8.667, 6.574], [7.157, 6.052, 13.238], [1.373, 0.086, 12.431], [1.424, 9.077, 9.68], [6.852, 9.751, 12.706], [1.655, 8.47, 8.2], [7.398, 9.168, 8.663], [3.82, 8.117, 10.934], [7.524, 0.107, 11.488], [3.764, 2.578, 15.021], [3.836, 0.393, 6.432], [2.869, 3.189, 7.662], [5.307, 3.837, 10.674], [0.127, 3.354, 7.966], [4.876, 1.92, 14.07], [7.943, 5.652, 6.383], [7.91, 9.407, 5.563], [10.497, 9.342, 10.387], [6.96, 10.434, 7.743], [2.222, 8.077, 10.688], [5.672, 6.67, 8.026], [6.789, 10.482, 6.122], [5.194, 10.15, 5.882], [2.075, 0.059, 9.648], [4.041, 8.619, 12.483], [5.534, 3.272, 6.788], [10.419, 10.024, 11.886], [0.074, 8.82, 6.086], [6.182, 8.06, 8.722], [6.534, 6.389, 6.695], [7.602, 4.289, 5.51], [2.514, 9.981, 6.18], [3.943, 3.288, 6.432], [4.367, 9.367, 10.024], [9.007, 8.393, 6.289], [6.224, 10.414, 17.28], [3.984, 0.674, 8.037], [2.973, 6.073, 6.601], [8.116, 2.613, 7.413], [3.692, 1.853, 5.678], [0.027, 3.333, 11.643], [1.643, 4.41, 9.801], [9.042, 3.619, 8.261], [3.614, 4.779, 5.778], [7.008, 1.477, 5.478], [4.601, 2.62, 12.654], [8.846, 6.849, 5.736], [2.353, 4.322, 12.477], [6.447, 5.912, 11.8], [8.65, 8.45, 7.887], [5.913, 5.393, 8.994], [3.665, 0.263, 9.534], [9.092, 0.509, 11.834], [8.967, 3.606, 11.279], [5.211, 2.326, 11.197], [5.505, 5.431, 10.57], [8.755, 6.384, 13.062], [6.564, 1.407, 11.191], [7.038, 2.917, 6.247], [7.626, 9.676, 10.162], [1.665, 5.462, 7.352], [6.919, 4.652, 14.105], [0.506, 5.935, 23.516], [7.108, 1.26, 17.301], [2.588, 3.789, 19.295], [8.146, 7.676, 21.507], [5.426, 0.681, 21.702], [10.122, 2.283, 17.659], [8.19, 2.425, 23.462], [4.426, 9.268, 19.878], [0.5, 2.435, 23.521], [5.614, 9.077, 14.059], [5.5, 7.657, 19.167], [1.332, 5.68, 17.2], [2.76, 4.164, 14.417], [0.499, 9.438, 23.522], [6.898, 4.176, 23.089], [8.62, 8.6, 16.829], [1.329, 8.654, 14.349], [1.88, 6.439, 18.921], [2.749, 4.344, 17.425], [6.485, 2.298, 14.271], [8.146, 4.174, 21.504], [8.19, 9.421, 23.468], [5.425, 4.181, 21.699], [1.648, 7.686, 23.093], [0.175, 0.683, 21.705], [3.418, 0.411, 19.192], [2.896, 7.692, 21.506], [2.017, 7.065, 15.987], [9.564, 8.311, 15.147], [8.146, 0.673, 21.509], [5.425, 7.684, 21.701], [1.782, 9.734, 18.913], [5.605, 5.964, 16.146], [0.173, 7.686, 21.706], [4.31, 2.432, 21.988], [6.896, 7.676, 23.092], [3.509, 8.719, 14.933], [0.884, 4.197, 15.229], [1.646, 0.686, 23.096], [8.195, 5.92, 23.462], [9.561, 2.43, 21.991], [7.895, 3.854, 18.386], [5.749, 2.429, 23.516], [2.941, 9.437, 23.467], [1.968, 1.865, 19.008], [9.854, 9.41, 19.904], [8.639, 5.753, 18.302], [0.569, 7.757, 19.585], [0.107, 0.46, 18.876], [6.84, 9.155, 18.202], [9.742, 6.222, 19.921], [5.94, 4.321, 19.317], [2.897, 4.184, 21.503], [2.946, 5.936, 23.457], [2.944, 2.439, 23.465], [9.563, 5.93, 21.99], [6.942, 6.158, 19.368], [0.547, 4.135, 18.912], [4.394, 2.725, 19.719], [9.559, 9.433, 21.994], [6.895, 0.676, 23.094], [9.644, 10.195, 17.348], [5.753, 5.93, 23.513], [4.313, 5.933, 21.985], [9.997, 7.462, 17.821], [0.175, 4.181, 21.705], [4.855, 7.265, 17.383], [4.518, 5.751, 19.812], [1.651, 4.183, 23.091], [4.309, 9.433, 21.992], [5.748, 9.429, 23.52], [2.896, 0.69, 21.51], [2.33, 8.078, 15.198], [9.061, 3.232, 15.463], [10.321, 2.99, 18.845], [4.682, 0.274, 17.653], [9.529, 5.917, 12.011], [7.99, 3.192, 12.54], [5.555, 4.49, 17.415], [9.871, 2.236, 19.889], [8.851, 5.218, 11.045], [7.578, 6.719, 16.81], [7.191, 3.347, 13.662], [9.89, 5.061, 16.729], [4.468, 0.338, 13.896], [6.482, 9.671, 15.783], [4.086, 5.469, 14.918], [10.078, 4.089, 15.743], [8.342, 2.542, 17.057], [2.738, 9.746, 13.351], [6.37, 7.131, 14.194], [10.411, 8.566, 14.157]]}, "structure_after_r2SCAN": {"cell_angstrom": [10.5, 10.5, 29.0], "elements": "O O Si O O Si O O O O Si Si O Si O O Si Si Si O Si O O O Si Si O O O O Si Si O O O O Si O O O O O Si O Si Si O Si O O O O Si O O O O O O O O Si O Si Si Si O O Si O O O O O Hf O O O O O O Hf Hf Hf Hf O Hf Hf O O O O O O O Hf O Hf O O O O O O Hf O Hf Hf O O Hf O Hf O O O O O Hf Hf Hf O O Hf O O O Hf O O O Hf Hf O O Hf O O O O Hf Hf O O B O B O B O O O O O B O O O O B Ga Ga O B", "tags": "10011100110111100111001010010100011010000001010000110001011001111111010121122121211112211111222221211221122211222122111111112222111221221211222211111111111111111111", "positions_angstrom": [[0.546, 5.809, 11.951], [4.109, 6.675, 7.607], [1.584, 4.051, 8.13], [10.017, 8.82, 12.821], [4.411, 6.595, 10.683], [1.293, 4.403, 11.37], [2.352, 7.379, 5.853], [8.678, 5.124, 7.747], [4.122, 1.494, 10.445], [8.664, 3.079, 9.758], [1.629, 8.667, 6.574], [7.289, 5.98, 13.164], [1.433, 0.065, 12.423], [1.452, 9.079, 9.676], [6.93, 9.68, 12.66], [1.655, 8.47, 8.2], [7.398, 9.168, 8.663], [3.844, 8.094, 10.912], [7.58, 0.089, 11.484], [3.963, 2.428, 15.087], [3.836, 0.393, 6.432], [2.869, 3.189, 7.662], [5.339, 3.815, 10.702], [0.127, 3.354, 7.966], [5.042, 1.814, 14.084], [7.943, 5.652, 6.383], [7.91, 9.407, 5.563], [10.528, 9.366, 10.358], [6.96, 10.434, 7.743], [2.248, 8.054, 10.661], [5.672, 6.67, 8.026], [6.789, 10.482, 6.122], [5.194, 10.15, 5.882], [2.11, 0.057, 9.659], [4.083, 8.598, 12.443], [5.534, 3.272, 6.788], [10.471, 10.037, 11.862], [0.074, 8.82, 6.086], [6.182, 8.06, 8.722], [6.534, 6.389, 6.695], [7.602, 4.289, 5.51], [2.514, 9.981, 6.18], [3.943, 3.288, 6.432], [4.387, 9.349, 10.001], [9.007, 8.393, 6.289], [6.412, 10.213, 17.148], [3.984, 0.674, 8.037], [2.973, 6.073, 6.601], [8.116, 2.613, 7.413], [3.692, 1.853, 5.678], [0.131, 3.242, 11.577], [1.707, 4.389, 9.774], [9.042, 3.619, 8.261], [3.614, 4.779, 5.778], [7.008, 1.477, 5.478], [4.676, 2.574, 12.707], [8.846, 6.849, 5.736], [2.485, 4.165, 12.415], [6.586, 5.852, 11.723], [8.65, 8.45, 7.887], [5.913, 5.393, 8.994], [3.695, 0.257, 9.54], [9.142, 0.519, 11.813], [9.078, 3.554, 11.24], [5.252, 2.304, 11.224], [5.544, 5.404, 10.573], [8.882, 6.304, 13.007], [6.6, 1.381, 11.217], [7.038, 2.917, 6.247], [7.665, 9.678, 10.145], [1.665, 5.462, 7.352], [7.078, 4.59, 14.069], [0.724, 5.644, 23.222], [7.317, 1.041, 17.212], [2.912, 3.607, 18.955], [8.365, 7.385, 21.213], [5.644, 0.389, 21.408], [10.368, 2.091, 17.374], [8.409, 2.133, 23.168], [4.596, 8.985, 19.598], [0.719, 2.144, 23.227], [5.697, 8.965, 13.989], [5.64, 7.368, 18.927], [1.448, 5.441, 16.943], [2.957, 3.968, 14.359], [0.717, 9.146, 23.228], [7.117, 3.884, 22.795], [8.753, 8.406, 16.676], [1.39, 8.525, 14.21], [2.099, 6.255, 18.592], [2.932, 4.16, 17.035], [6.646, 2.221, 14.228], [8.365, 3.882, 21.21], [8.409, 9.13, 23.174], [5.644, 3.889, 21.405], [1.867, 7.395, 22.799], [0.394, 0.392, 21.411], [3.587, 0.172, 18.959], [3.115, 7.4, 21.212], [2.115, 6.784, 15.661], [9.65, 8.085, 14.989], [8.365, 0.381, 21.215], [5.644, 7.392, 21.407], [1.964, 9.507, 18.629], [5.787, 5.719, 15.953], [0.392, 7.394, 21.412], [4.529, 2.14, 21.694], [7.115, 7.385, 22.798], [3.542, 8.643, 14.872], [0.993, 3.956, 15.002], [1.865, 0.394, 22.802], [8.414, 5.629, 23.168], [9.78, 2.139, 21.697], [8.111, 3.604, 18.172], [5.968, 2.138, 23.222], [3.16, 9.146, 23.173], [2.216, 1.663, 18.733], [10.061, 9.155, 19.613], [8.787, 5.531, 18.074], [0.766, 7.508, 19.313], [0.311, 0.231, 18.616], [6.996, 8.922, 18.037], [9.981, 5.922, 19.631], [6.196, 4.007, 19.091], [3.116, 3.892, 21.209], [3.165, 5.644, 23.163], [3.162, 2.147, 23.171], [9.782, 5.638, 21.696], [7.103, 5.881, 19.172], [0.859, 3.902, 18.637], [4.638, 2.461, 19.436], [9.778, 9.141, 21.7], [7.114, 0.384, 22.8], [9.805, 10.006, 17.099], [5.972, 5.638, 23.219], [4.532, 5.641, 21.691], [10.146, 7.232, 17.586], [0.394, 3.889, 21.411], [4.991, 7.035, 17.141], [4.657, 5.402, 19.51], [1.87, 3.892, 22.797], [4.528, 9.142, 21.698], [5.967, 9.137, 23.226], [3.115, 0.398, 21.216], [2.397, 7.906, 15.023], [9.172, 2.999, 15.225], [10.612, 2.769, 18.567], [4.871, 0.082, 17.441], [9.682, 5.846, 11.979], [8.118, 3.149, 12.498], [5.761, 4.229, 17.198], [10.13, 2.018, 19.603], [9.025, 5.168, 10.983], [7.706, 6.522, 16.623], [7.364, 3.273, 13.646], [9.994, 4.827, 16.491], [4.602, 0.254, 13.854], [6.668, 9.518, 15.642], [4.308, 5.294, 14.659], [10.201, 3.857, 15.507], [8.556, 2.29, 16.856], [2.799, 9.709, 13.343], [6.48, 7.05, 14.086], [10.481, 8.44, 14.027]]}, "run_times": ["melt and quench of 2 cells with the learned potential PET-MAD, 64 runs (164 atoms): 2,203 to 5,410 s each on 4 vCPUs (AMD EPYC, Intel Xeon).", "r²SCAN relaxation, 128 runs (164 atoms): 99 to 746 s each on 16 vCPUs (AMD EPYC, Intel Xeon).", "HSE06 single point, 4 runs (164 atoms): 382 to 985 s each on 16 vCPUs (AMD EPYC, Intel Xeon)."]}